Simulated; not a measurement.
{"formula": "Ca2TiSnSi2O10", "space_group": "P-1", "property": "Seebeck coefficient against doping and temperature", "of": {"carriers": "electrons"}, "method": {"name": "Boltzmann equation at a constant relaxation time, on HSE06's bands with spin–orbit coupling, as our own script fitted them to its levels and r²SCAN's", "program": "The DFT code and BoltzTraP2 26.3.1", "known_error": "In our only tests with gaps over 1 eV in r²SCAN, on three oxides and TiCoSb, whose gaps reach 2.2 eV, it fell short of all 14 measured coefficients, typically by a third."}, "notes": ["BoltzTraP2 interpolated the bands from 386 k-points that symmetry leaves distinct, and misses further points near the edges by about 1 meV.", "Each mass is that of one parabolic band with as many electrons and the same conductivity or Seebeck coefficient.", "While one sign of carrier conducts, the coefficient depends on how the relaxation time changes with energy, and not on its length. The second set of values has scattering in proportion to the density of states, which in doped crystals missed measurements by more, nearly always falling short, and sometimes had the wrong sign.", "The highest power factor is sought among the dopings of 10¹⁷ to 10²¹ per cm³ that give the coefficient the carriers' own sign, and leave the Fermi level within 0.5 eV of the gap.", "Doping only moves the Fermi level in the static crystal's bands, which is crude at 10²¹ per cm³. Phonon drag and polarons are left out, and whether the crystal can be so doped or so heated isn't calculated.", "The remaining notes are on the crystal's structure and ground state.", "In a wide-gap oxide of Ti, V, Nb, Ta, Mo or W, the gap in r²SCAN is typically 0 to 15% below the measured edge of absorption, by our tests."], "caution": "Some of these results are doubtful; see the notes after them.", "values": {"net_doping_per_cm3": [1e+18, 1e+19, 1e+20, 1e+21], "seebeck_coefficient_microvolt_per_K": {"300 K": [-752, -554, -355, -149], "600 K": [-778, -579, -380, -175], "900 K": [-792, -594, -395, -191]}, "seebeck_coefficient_with_scattering_by_density_of_states_microvolt_per_K": {"300 K": [-766, -568, -370, -169], "600 K": [-786, -588, -389, -182], "900 K": [-795, -597, -398, -192]}, "seebeck_coefficient_by_axis_microvolt_per_K": {"best conducting": {"300 K": [-754, -555, -356, -150], "600 K": [-775, -576, -377, -171], "900 K": [-784, -586, -387, -181]}, "second": {"300 K": [-687, -489, -291, -101], "600 K": [-839, -641, -446, -291], "900 K": [-1001, -802, -604, -404]}, "third": {"300 K": [-715, -517, -320, -145], "600 K": [-937, -739, -541, -342], "900 K": [-892, -694, -496, -300]}}, "conductivity_over_relaxation_time_1e18_per_ohm_m_s": {"300 K": [0.0058, 0.058, 0.57, 5.4], "600 K": [0.0047, 0.047, 0.46, 4.3], "900 K": [0.0037, 0.037, 0.37, 3.4]}, "conductivity_over_relaxation_time_by_axis_1e18_per_ohm_m_s": {"best conducting": {"300 K": [0.017, 0.17, 1.7, 16], "600 K": [0.014, 0.14, 1.4, 13], "900 K": [0.011, 0.11, 1.1, 9.7]}, "second": {"300 K": [0.00027, 0.0027, 0.026, 0.17], "600 K": [0.0002, 0.002, 0.02, 0.2], "900 K": [0.00032, 0.0032, 0.032, 0.36]}, "third": {"300 K": [0.00012, 0.0012, 0.011, 0.081], "600 K": [0.00015, 0.0015, 0.015, 0.15], "900 K": [0.00022, 0.0022, 0.022, 0.23]}}, "fermi_level_above_the_conduction_band_bottom_eV": {"300 K": [-0.17, -0.12, -0.06, 0.02], "600 K": [-0.39, -0.27, -0.15, -0.02], "900 K": [-0.61, -0.43, -0.25, -0.06]}, "conductivity_mass_in_electron_masses": {"300 K": [4.9, 4.9, 4.9, 5.2], "600 K": [6.0, 6.1, 6.1, 6.5], "900 K": [7.6, 7.6, 7.7, 8.2]}, "seebeck_mass_in_electron_masses": {"300 K": [7.4, 7.4, 7.3, 6.1], "600 K": [4.5, 4.5, 4.5, 3.8], "900 K": [3.4, 3.4, 3.3, 3.0]}, "highest_power_factor_over_relaxation_time_1e10_W_per_m_K2_s": {"300 K": 13, "600 K": 13, "900 K": 13}, "doping_at_that_power_factor_per_cm3": {"300 K": 7e+20, "600 K": 8e+20, "900 K": 9e+20}, "seebeck_coefficient_at_that_power_factor_microvolt_per_K": {"300 K": -188, "600 K": -196, "900 K": -198}, "gap_of_these_bands_eV": 5.05}, "structure": {"cell": {"a": 5.462, "b": 5.534, "c": 7.132, "alpha": 104.47, "beta": 103.35, "gamma": 106.02}, "sites": [["Ca", "2i", 0.3334, 0.6666, 0.2245], ["Ti", "1a", 0, 0, 0], ["Sn", "1b", 0, 0, 0.5], ["Si", "2i", 0.3211, 0.6837, 0.7513], ["O", "2i", 0.0799, 0.9243, 0.2405], ["O", "2i", 0.1001, 0.6843, 0.8735], ["O", "2i", 0.2682, 0.3871, 0.5994], ["O", "2i", 0.3222, 0.8879, 0.6206], ["O", "2i", 0.386, 0.2418, 0.0783]], "relaxed_in": "r²SCAN", "starting_structure": "a calculated one from the Materials Project"}, "ground_state": {"method": "r²SCAN", "program": "dft", "energy_above_hull_meV_per_atom": 1, "magnetic_order": "none"}, "notes_on_the_results": {"notes": ["The bands are r²SCAN's, corrected by a fit to HSE06's own levels at 44 k-points. Near the edges the fit misses a point that is left out of it by about 3 meV, on average.", "The bands have a gap of 5.05 eV, against a gap of 3.69 eV in r²SCAN with spin–orbit coupling.", "Within 0.3 eV of their bottom, the conduction bands have minima at the zone-boundary point k = (0, 0.5, 0) (one valley), at the zone-boundary point k = (0.5, 0, 0) (one valley, 0.14 eV higher) and at Γ (one valley, 0.28 eV higher). Here k is in the reciprocal axes of the conventional cell. Valleys with a barrier of under 15 meV between them count as one.", "The values without an axis are for grains of all orientations side by side. In so low a symmetry the axes are the conductivity's principal ones, which are found anew at each doping and temperature. It can conduct under 5% as well along the second and along the third as it does at best, so the coefficient there is of little use."]}, "run_times": {"this_property": ["r²SCAN+SOC single point with band energies, 6 runs (16 atoms, 60 k-points): from 21 s (bands at 25 k-points) to 42 s (bands at 123 k-points) on 16 vCPUs, summing to 3.2 min.", "Gaussian-process model of a hybrid's correction to the bands, 3 runs: 3 to 4 s each on 4 vCPUs (AMD EPYC), summing to 10 s.", "HSE06+SOC single point with band energies, 2 runs (16 atoms, 3×3×3 k-mesh, light settings): 85 s (bands at 12 k-points) and 96 s (bands at 18 k-points) on 16 vCPUs (AMD EPYC).", "BoltzTraP2, band interpolation and Boltzmann transport (16 atoms, 13 bands, 386 irreducible k-points): 6 s on 4 vCPUs (AMD EPYC).", "BoltzTraP2, band interpolation and search for valleys (16 atoms, 13 bands, 386 irreducible k-points): 3 s on 4 vCPUs (AMD EPYC).", "Together these used 1.7 vCPU-hours."]}}